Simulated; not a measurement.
{"formula": "TlPdRhF6", "space_group": "P312", "property": "magnetic ground state among collinear orders", "method": {"name": "r²SCAN", "program": "dft", "known_error": "On insulators without a U in our tests, it told rightly whether a magnet has a net moment or is an antiferromagnet in 124 of 135, missed measured ordered moments by 0.4 μB on average, and gave an order to 9 of 22 that really have none. Its competing phases and elements may have used any of our builds. Put on one zero, their energies agreed within 0.13 meV per atom in nine of ten, but about one magnetic run in fifty ended in another state."}, "notes": ["The moments are spins alone, and a site's is that within a sphere whose radius is about 0.4 of its atom's shortest bond.", "The values with spin–orbit coupling rest on a further run, with no atom moved and the spins started along c. All the others leave it out."], "caution": "Some of these results are doubtful; see the notes after them.", "structure": {"cell": {"a": 5.55, "c": 5.955}, "sites": [["Tl", "1a", 0, 0, 0], ["Pd", "1d", "1/3", "2/3", 0.5], ["Rh", "1f", "2/3", "1/3", 0.5], ["F", "6l", 0.3745, 0.0278, 0.6837]], "relaxed_in": "r²SCAN", "starting_structure": "a calculated one from the Alexandria database"}, "values": {"magnetic_order": "antiferromagnetic", "kind_of_order_is_decided_in_this_method": true, "net_moment_μB_per_formula_unit": 0.0, "site_moments_μB": {"Pd": [1.41, -1.41], "F": [0.07, -0.07]}, "with_spin_orbit": {"sizes_of_spin_moments_μB": {"Pd": 1.4}}, "without_it_on_the_same_k_points": {"sizes_of_spin_moments_μB": {"Pd": 1.41}}, "list_of_orders": [{"order": "the ground state's order (spins opposed in none of the Pd–Pd pairs at 5.55 Å and all at 5.96 Å)", "energy_meV_per_magnetic_atom": -0.7}, {"order": "spins opposed in 2/3 of the Pd–Pd pairs at 5.55 Å and all at 5.96 Å", "energy_meV_per_magnetic_atom": -0.2}, {"order": "parallel spins", "energy_meV_per_magnetic_atom": 0}, {"order": "spins opposed in 2/3 of the Pd–Pd pairs at 5.55 Å and none at 5.96 Å", "energy_meV_per_magnetic_atom": 0.1}]}, "ground_state": {"method": "r²SCAN", "program": "dft", "energy_above_hull_meV_per_atom": 26}, "notes_on_the_results": {"notes": ["By their coarse meshes of k-points, the list's energies can be several meV off.", "The lowest orders that were compared lie within 1 meV per magnetic atom of each other, so in this method the crystal would order only below about 10 K, if at all, unless other pairs of spins couple more strongly.", "Spins are parallel out to 5.55 Å, and opposed in all of the Pd–Pd pairs at 5.96 Å and in all at 8.14 Å. The spins form alternating (001) layers, 6.0 Å apart.", "This is the lowest state found from five collinear starts. The list's distances and energies, per Pd, are from rougher runs with fewer k-points, on the structure relaxed from parallel spins. With the full k-points, and relaxed only where that promised a gain, this state lies 0.7 meV per Pd below parallel spins. Relaxing this order promised next to no gain, so its structure is the one to which the parallel start relaxed. The list leaves out the state without moments, which lies at +1148.", "Without a U, the gap in r²SCAN of a compound with moments on an open d shell can be several times too narrow."]}}